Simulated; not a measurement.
{"formula": "Rh2PdSn", "space_group": "I4/mmm", "property": "optical response and colour of a metal", "method": {"name": "r²SCAN", "program": "dft", "known_error": "In our tests on 21 metals, its reflectance near 633 nm missed the measured one by 4 percentage points in the median, but by 19 to 28 in copper, TiN and AuAl₂, and in an earlier test by 38 in VN."}, "notes": ["The spectrum is that of independent particles, without local fields or spin–orbit coupling. The free electrons' damping isn't calculated, but taken as 0.1 eV. The transitions between bands are smeared by 0.1 eV, and their lifetimes, which would smooth peaks and dips, are left out.", "A reflectance is a flat surface's at normal incidence, and the colour is that of its mirror reflection in daylight. They and ε are means over polarisations. The film is free-standing and has that mean ε, and the sunlight is AM1.5G. The sphere is far smaller than the wavelength, and a value for a range is a mean over photon energy.", "These are the figures of the magnetic order that is given, and can change much with that order. The plasma energy and colour can be far off if the moments are false.", "The lowest plasmon is taken as the first energy at which ε₁ rises through zero with an ε₂ under 2, or under 5 if that zero is sharp. The strongest peak of energy loss can lie far higher. Over 8 eV ε₁ often grazes zero, so the plasmon can be many eV wide, and another zero could have counted. Its energy hasn't been tested against measurement."], "caution": "The crystal's structure or ground state is in some doubt; see the notes after the results.", "structure": {"cell": {"a": 4.118, "c": 7.277}, "sites": [["Rh", "4d", 0, 0.5, 0.25], ["Pd", "2a", 0, 0, 0], ["Sn", "2b", 0, 0, 0.5]], "relaxed_in": "r²SCAN", "starting_structure": "a calculated one from the Alexandria database"}, "values": {"unscreened_plasma_energy_of_free_electrons_eV": 4.97, "least_unscreened_plasma_energy_over_polarisations_eV": 4.47, "polarisation_of_plasmon_and_onset": "along c", "lowest_plasmon_eV": 20.59, "interband_onset_eV": null, "reflectance_percent": {"450 nm": 52, "550 nm": 61, "633 nm": 65, "650 nm": 65}, "permittivity_at_633_nm": {"ε1": -9.0, "ε2": 24}, "interband_ε2": {"0.5 eV": 51, "0.75 eV": 41, "1 eV": 37, "1.25 eV": 35, "1.5 eV": 30, "2 eV": 23, "3 eV": 15, "5 eV": 5.6}, "plasmonic_quality_−ε1/ε2_at_633_nm": 0.37, "colour_CIELAB": {"L*": 83, "a*": 0, "b*": 8, "C*": 8}, "sunlight_absorbed_by_an_opaque_piece_percent": 36, "daylight_through_a_10_nm_film_percent": 23, "width_of_hyperbolic_range_eV": 0.0, "absorption_of_a_small_sphere_in_water_um2_per_um3": {"400 to 700 nm": 16, "700 to 1350 nm": 4.3}, "mean_interband_ε2_from_800_to_2500_nm": 38}, "ground_state": {"method": "r²SCAN", "program": "dft", "energy_above_hull_meV_per_atom": 68, "magnetic_order": "ferromagnetic", "kind_of_order_is_decided_in_this_method": false}, "notes_on_the_results": {"notes": ["The free electrons' plasma energy is 4.97 eV (4.5 across c and 5.8 along c). The plasmon is given for light polarised along c, where the crystal conducts best. That polarisation's ε₁ first rises through zero at 4.90 eV, but with an ε₂ of 5.7 that is too damped to count as a plasmon. The lowest zero that is sharp, or has little loss, is the plasmon at 20.59 eV.", "For light polarised along c, the ε₂ of the transitions between bands is already over 1 at 0.3 eV, the lowest energy that is looked at, so no onset is given. A clear window, in which it stays under 1 just above the plasmon, is looked for only where the plasmon lies under 5 eV.", "At 633 nm, depending on the polarisation, it reflects 62% across c and 69% along c, a contrast of 7 points.", "The absorption of a small sphere of it in water has no strong, clear peak between 0.5 and 5 eV, but rises to 70 μm² per μm³ by 5 eV. The sphere's plasmon needs ε₁ near −3.5 and a small ε₂.", "From 6.16 eV to 7.56 eV, ε₁ is negative for one polarisation and positive for another, and that is the widest of several such stretches. But to count as hyperbolic it has to be larger in size than ε₂ in both, and no such range is 0.05 eV wide. Within that stretch it comes nearest at 6.85 eV, where ε is 0.77 + 4.8i across c and −0.83 + 5.3i along c.", "The remaining notes are on the crystal's structure and ground state.", "The magnetic order is undecided, since the lowest states are too close to rank with confidence. DFT often gives a metal weak moments that the real one lacks, so this one's may not be real."]}, "run_times": {"this_property": ["r²SCAN single point with independent-particle optics (4 atoms, 3,456 k-points, 70 bands, k·p interpolation between the k-points, spin-polarised): 3.6 min on 4 vCPUs (AMD EPYC)."]}}